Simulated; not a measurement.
{"series": "Guests making the same hops into vacancies of amorphous Ru₃₇Ta₃₇N₂₆, in which only the guest changes", "guest": "In", "host": "amorphous Ru₃₇Ta₃₇N₂₆", "what": "One In atom on a site of Ru or Ta, hopping into a vacancy of that site's element beside it. A real glass needn't diffuse by vacancies, which can close up, above all when it's warm.", "method": "Plane-wave PAW DFT in our DFT code, in neutral cells at the host's own lattice, with a Gaussian smearing of 0.1 eV and no vibrational terms. r²SCAN relaxed the atoms to about 0.025 eV/Å, and ran climbing-image elastic bands to 0.06, at the one k-point (¼, ¼, ¼) and without the program's default test that a top has only one unstable direction. Its energies are single points with a search for lower electronic states, on a shifted 2×2×2 mesh, with a smooth cutoff centred on 510 eV, and are extrapolated to no smearing. PBEsol and RPBE have the same structures, scaled to the host's volume in that functional, with no relaxation or search of their own, so a very low barrier can come out negative. They start from r²SCAN's state, or for a foreign guest from V to Ni afresh, with a moment on it.", "search": "The learned potential PET-MAD-S 1.6 tried 24 random vacancies, each with up to three of its nearest like atoms. 21 stayed open at both ends of a hop with a barrier, and each took its easiest such hop. r²SCAN ran 12 of them for the host's own atom, and these are among those that it confirmed. So they aren't a fair sample of all its sites, and probably favour that atom over a guest. A guest starts from that atom's band. The potential also relaxed three bowed paths for it, and r²SCAN ran the lowest that went another way, if that was about as low. Other neighbours' hops, and the vacancy's way back round the guest, weren't tried.", "definitions": "The substitution energy is that of exchanging a host atom for the guest, with both elements as reservoirs. It and the binding count from any lower state to which the host relaxed once its atom was put back (host_settled_by_eV). A vacancy's formation energy is against its own element too. The binding is positive where the guest makes the vacancy cheaper to form. The barrier is the path's top over its start. The activation over the host's own atom is the guest's barrier, less that atom's on the same hop and less the binding. An element's reference is its crystal, relaxed in each functional: body-centred tetragonal In; hexagonal close-packed Ru; body-centred cubic Ta. A rate is (kT/h) exp(−barrier/kT), with that prefactor assumed, for a guest that is already at the start. It ignores the hop back, and so is no rate of diffusion. Neighbours lie within 0.45 Å of the sum of the two covalent radii. Charges and volumes are Bader's, and are null where the program warned of unstable basins at or beside the guest, and for Be, whose charges proved erratic. Moments are Hirshfeld's, and in a host that is otherwise no magnet a small one on the cell alone may be an artefact. atoms_near lists those within 3.6 Å of the guest, by their x, y and z from it in Å. band is at the one k-point, and gives each image's distance of the guest from its start in Å, and its energy in eV. Of the other bands, an unfinished one was usually stopped as too high, so its top is no saddle, and one to no well ends under 0.05 eV below its top. band's_warnings are the program's own codes. estimated_change_at_a_relaxed_volume_eV comes from the pressures and the bulk modulus, and isn't included in any value.", "lab_check": "This sort of host hasn't been checked. In metallic glasses, changes between guests in the main method's mean activation over the host's own atom missed those in measured activation energies of diffusion by 105% of their size.", "known_errors": "Sites differ, and one guest's barriers in one host scatter by a median 60% of their mean. A missed path leaves a barrier too high. Twice as many bowed paths from another seed moved 48 barriers by a mean of 0.000 eV (0.0% of their mean size). Going from the one k-point to the mesh moved 1309 barriers of voids and vacancies by a mean of 0.05 eV (5% of their mean size), and a 3×3×3 mesh then moved 16 voids' barriers by a mean of 0.02 eV (1% of their mean size). VASP's r²SCAN, on the same structures, differed from 23 barriers by a mean of 0.005 eV (0.5% of their mean size). The test of a top's order left 13 voids' barriers unchanged, 12 of them in metallic glasses. Three more, in trial cells of nitrides, gave no comparison, as the repeat found a lower start. No larger cell was tried.", "the_host": {"cells": "3 periodic cells with no surface, chosen from four or five for a low energy and no strong Bragg peak, though so small a cell can be partly ordered or demixed. Learned potentials quenched them from the melt (NEP89, under 1 GPa, at about 40 and 100 K/ps), with springs to keep hot anions from pairing. The learned PET-MAD-S 1.6 annealed each briefly and kept whichever of 540 or more local disturbances, swaps of unlike atoms among them, lowered it, and r²SCAN relaxed it to about zero stress. Such a glass can still settle further, and a deposited film can be more porous, less pure or crystalline.", "atoms_in_a_cell": {"N": 28, "Ru": 40, "Ta": 40}, "in_r²SCAN_without_spin": {"density_g_cm3": 13.24, "one_cell's_rough_bulk_modulus_GPa": 230, "states_at_the_Fermi_level_per_eV_and_atom": 0.48, "mean_Bader_charges_e": {"N": -1.59, "Ru": -0.57, "Ta": 1.68}}}, "over_the_hops": {"on_Ru_sites": {"substitution_energy_eV": {"count": 2, "mean": {"r²SCAN": 0.81, "PBEsol": 0.7, "RPBE": 0.94}, "r²SCAN's_range": [0.71, 0.92], "r²SCAN's_standard_error": 0.11, "methods'_agreement_beyond_0.05_eV": {"on_each_member's_sign": {"agree": 2, "disagree": 0}, "on_each_pair's_order": {"agree": 1, "disagree": 0}}}, "binding_to_the_vacancy_eV": {"count": 1, "mean": {"r²SCAN": -0.4, "PBEsol": -0.32, "RPBE": -0.3}, "methods'_agreement_beyond_0.05_eV": {"on_each_member's_sign": {"agree": 1, "disagree": 0}}}, "barrier_eV": null, "activation_over_the_host's_own_atom_eV": null}, "on_Ta_sites": {"substitution_energy_eV": {"count": 2, "mean": {"r²SCAN": 2.64, "PBEsol": 2.8, "RPBE": 2.73}, "r²SCAN's_range": [2.44, 2.85], "r²SCAN's_standard_error": 0.21, "methods'_agreement_beyond_0.05_eV": {"on_each_member's_sign": {"agree": 2, "disagree": 0}, "on_each_pair's_order": {"agree": 1, "disagree": 0}}}, "binding_to_the_vacancy_eV": {"count": 1, "mean": {"r²SCAN": 0.28, "PBEsol": 0.29, "RPBE": 0.46}, "methods'_agreement_beyond_0.05_eV": {"on_each_member's_sign": {"agree": 1, "disagree": 0}}}, "barrier_eV": {"count": 2, "mean": {"r²SCAN": 0.43, "PBEsol": 0.39, "RPBE": 0.44}, "r²SCAN's_range": [0.24, 0.61], "r²SCAN's_standard_error": 0.18, "methods'_agreement_beyond_0.05_eV": {"on_each_member's_sign": {"agree": 2, "disagree": 0}, "on_each_pair's_order": {"agree": 1, "disagree": 0}}}, "activation_over_the_host's_own_atom_eV": {"count": 1, "mean": {"r²SCAN": -1.14, "PBEsol": -1.28, "RPBE": -1.37}, "methods'_agreement_beyond_0.05_eV": {"on_each_member's_sign": {"agree": 1, "disagree": 0}}}}}, "hops": [{"hop": 1, "cell": 1, "between_sites_of": "Ru", "no_barrier": "From both sites the guest relaxed to within 1 Å of one place, so it makes no hop between them.", "no_binding": "The guest's places with and without the vacancy are 2.0 Å apart, so the difference between two sites would count as binding.", "doubts": ["At the start, the guest lies over 1 Å from its place in the hop of the host's own atom."], "substitution_energy_eV": {"r²SCAN": 0.92, "PBEsol": 0.86, "RPBE": 1.08}, "barrier_of_the_host's_own_atom_eV": {"r²SCAN": 0.83, "PBEsol": 0.74, "RPBE": 0.73}, "vacancy's_formation_energy_with_no_guest_eV": {"PBEsol": 1.61, "RPBE": 1.44}, "in_r²SCAN": {"with_no_vacancy": {"distance_from_the_site_Å": 0.1, "neighbours": {"Ru": {"count": 8, "shortest_Å": 2.58, "mean_Å": 2.88}, "Ta": {"count": 5, "shortest_Å": 2.79, "mean_Å": 2.95}}, "charge_e": 0.18, "volume_Å³": 15.7, "moment_μB": 0.0}, "at_the_start": {"neighbours": {"Ru": {"count": 6, "shortest_Å": 2.64, "mean_Å": 2.88}, "Ta": {"count": 6, "shortest_Å": 2.82, "mean_Å": 3.16}}, "charge_e": 0.21, "volume_Å³": 18.1, "moment_μB": 0.0, "atoms_near": "Ru -1.74 -1.90 -0.53; Ru -1.53 -0.33 2.16; Ru 1.82 0.08 -2.05; Ta 1.11 2.57 -0.27; Ru -0.17 2.31 1.82; Ru -0.10 -2.54 1.64; Ta 2.13 -2.22 -0.20; Ta 0.16 -1.72 -2.66; Ta 2.13 -0.53 2.31; Ta -0.44 1.38 -2.90; Ru 3.24 0.44 0.25; Ta -3.44 0.10 0.38"}}}, {"hop": 2, "cell": 1, "between_sites_of": "Ta", "doubts": ["Some of these results are doubtful; see the notes after them."], "barrier_eV": {"r²SCAN": 0.61, "PBEsol": 0.44, "RPBE": 0.67}, "end_over_start_eV": {"r²SCAN": 0.04, "PBEsol": -0.27, "RPBE": 0.07}, "substitution_energy_eV": {"r²SCAN": 2.44, "PBEsol": 2.66, "RPBE": 2.6}, "binding_to_the_vacancy_eV": {"r²SCAN": 0.28, "PBEsol": 0.29, "RPBE": 0.46}, "activation_over_the_host's_own_atom_eV": {"r²SCAN": -1.14, "PBEsol": -1.28, "RPBE": -1.37}, "barrier_of_the_host's_own_atom_eV": {"r²SCAN": 1.47, "PBEsol": 1.43, "RPBE": 1.57}, "vacancy's_formation_energy_with_no_guest_eV": {"r²SCAN": 2.0, "PBEsol": 2.26, "RPBE": 1.8}, "log10_of_the_hop's_rate_per_s": {"100 °C": {"r²SCAN": 4.6, "PBEsol": 6.9, "RPBE": 3.9, "spread": 3.0}, "400 °C": {"r²SCAN": 8.6, "PBEsol": 9.8, "RPBE": 8.2, "spread": 1.6}}, "in_r²SCAN": {"with_no_vacancy": {"distance_from_the_site_Å": 0.4, "neighbours": {"N": {"count": 2, "shortest_Å": 2.37, "mean_Å": 2.38}, "Ru": {"count": 5, "shortest_Å": 2.65, "mean_Å": 2.88}, "Ta": {"count": 7, "shortest_Å": 2.79, "mean_Å": 3.12}}, "charge_e": 0.63, "volume_Å³": 15.1, "moment_μB": 0.0}, "at_the_start": {"neighbours": {"N": {"count": 2, "shortest_Å": 2.18, "mean_Å": 2.28}, "Ru": {"count": 4, "shortest_Å": 2.58, "mean_Å": 2.85}, "Ta": {"count": 7, "shortest_Å": 2.95, "mean_Å": 3.26}}, "charge_e": 0.83, "volume_Å³": 15.5, "moment_μB": 0.0, "atoms_near": "N -1.10 -1.88 0.00; N -2.18 0.84 -0.41; Ru 0.37 2.38 0.94; Ru 0.48 1.82 -2.00; Ru 1.89 -0.79 -1.85; Ta 2.78 0.94 0.24; Ta 0.47 -2.76 -1.00; Ta -2.26 1.61 1.44; N 1.27 -2.73 1.02; N -1.90 -0.71 2.52; Ru 1.75 -1.24 2.50; Ta -0.70 -2.58 1.97; Ta -0.31 0.23 3.36; Ta -1.80 2.66 -1.41; Ta -2.70 -1.95 -1.22"}, "at_the_top": {"neighbours": {"N": {"count": 2, "shortest_Å": 2.19, "mean_Å": 2.25}, "Ru": {"count": 4, "shortest_Å": 2.56, "mean_Å": 2.83}, "Ta": {"count": 4, "shortest_Å": 2.88, "mean_Å": 3.25}}, "charge_e": 0.9, "volume_Å³": 16.6, "moment_μB": 0.0, "atoms_near": "N -1.58 1.18 0.95; N -0.77 -1.82 1.22; Ru 0.83 2.22 -0.95; Ru 2.40 -0.85 -0.62; Ru 0.55 2.19 1.75; Ta 0.84 -2.74 0.31; N -2.70 -0.79 -1.47; Ta -2.38 -2.11 0.05; Ru 1.80 0.50 -2.72; Ta -1.60 3.05 -0.09; Ta 3.04 0.85 1.49; Ru 0.76 -2.17 -2.67"}, "moving_most_across_the_top": "the guest", "at_the_end": {"neighbours": {"Ru": {"count": 6, "shortest_Å": 2.56, "mean_Å": 2.77}, "Ta": {"count": 4, "shortest_Å": 2.92, "mean_Å": 3.13}}, "charge_e": 0.58, "volume_Å³": 16.2, "moment_μB": 0.0}, "jump_Å": 2.75, "neighbours_left_behind": 9, "other_atoms_that_moved_over_1_Å": ["N 1.3"], "band": [[0.0, 0.0], [0.3, 0.08], [0.7, 0.41], [1.3, 0.61], [1.9, 0.47], [2.5, 0.3], [2.4, 0.31], [2.5, 0.36], [2.6, 0.28], [2.7, 0.22], [2.8, 0.16]], "moved_with_spin": false, "rise_in_the_cell's_pressure_from_start_to_top_GPa": -0.8, "estimated_change_at_a_relaxed_volume_eV": {"barrier": -0.01}}, "notes_on_the_results": {"doubts": ["At the start, a host atom lies over 1 Å from its place in the hop of the host's own atom."]}}, {"hop": 3, "cell": 2, "between_sites_of": "Ta", "no_binding": "Beside the vacancy the guest led to an arrangement that is lower for the host's own atom too, and that gain would count as binding.", "barrier_eV": {"r²SCAN": 0.24, "PBEsol": 0.34, "RPBE": 0.21}, "end_over_start_eV": {"r²SCAN": -0.34, "PBEsol": 0.07, "RPBE": -0.35}, "barrier_of_the_host's_own_atom_eV": {"r²SCAN": 1.54, "PBEsol": 1.68, "RPBE": 1.43}, "vacancy's_formation_energy_with_no_guest_eV": {"r²SCAN": 2.91, "PBEsol": 3.19, "RPBE": 2.65}, "log10_of_the_hop's_rate_per_s": {"100 °C": {"r²SCAN": 9.6, "PBEsol": 8.3, "RPBE": 10.0, "spread": 1.7}, "400 °C": {"r²SCAN": 11.3, "PBEsol": 10.6, "RPBE": 11.6, "spread": 1.0}}, "in_r²SCAN": {"with_no_vacancy": {"distance_from_the_site_Å": 0.1, "neighbours": {"N": {"count": 3, "shortest_Å": 2.24, "mean_Å": 2.28}, "Ru": {"count": 3, "shortest_Å": 2.66, "mean_Å": 2.73}, "Ta": {"count": 5, "shortest_Å": 3.0, "mean_Å": 3.13}}, "charge_e": 1.02, "volume_Å³": 15.4, "moment_μB": 0.0}, "at_the_start": {"neighbours": {"N": {"count": 2, "shortest_Å": 2.11, "mean_Å": 2.23}, "Ru": {"count": 3, "shortest_Å": 2.61, "mean_Å": 2.75}, "Ta": {"count": 4, "shortest_Å": 3.0, "mean_Å": 3.22}}, "charge_e": 1.03, "volume_Å³": 16.3, "moment_μB": 0.0, "atoms_near": "N -0.44 -1.80 1.01; N 0.56 1.89 1.29; Ru 0.28 0.18 -2.58; Ru -2.27 0.40 -1.39; N 2.65 -0.30 0.56; Ru -1.21 2.70 0.15; Ta 2.61 0.71 -1.31; Ta -2.39 -1.98 0.55; Ta -2.99 0.92 1.05; Ta 2.46 1.51 1.87; N -2.57 -0.72 2.26; Ru -1.83 -2.00 -2.33; Ru 1.13 2.72 -2.05"}, "at_the_top": {"neighbours": {"N": {"count": 2, "shortest_Å": 2.1, "mean_Å": 2.22}, "Ru": {"count": 5, "shortest_Å": 2.53, "mean_Å": 2.91}, "Ta": {"count": 4, "shortest_Å": 3.03, "mean_Å": 3.18}}, "charge_e": 0.99, "volume_Å³": 15.9, "moment_μB": 0.0, "atoms_near": "N -0.77 -0.82 1.77; N 1.92 0.74 1.14; Ru -0.03 1.48 -2.06; Ru -2.14 -0.82 -1.70; Ru -2.35 1.57 -0.63; Ta 2.32 1.84 -0.64; Ta -2.66 -0.91 1.16; N 1.58 -2.49 0.77; Ru 0.14 -1.45 -2.71; Ta -0.11 -2.59 1.79; Ru 2.15 -0.04 -2.33; Ta 3.05 -0.88 1.41"}, "moving_most_across_the_top": "the guest", "at_the_end": {"neighbours": {"N": {"count": 1, "shortest_Å": 2.26, "mean_Å": 2.26}, "Ru": {"count": 7, "shortest_Å": 2.68, "mean_Å": 2.91}, "Ta": {"count": 4, "shortest_Å": 2.92, "mean_Å": 3.23}}, "charge_e": 0.79, "volume_Å³": 15.8, "moment_μB": 0.0}, "jump_Å": 2.53, "neighbours_left_behind": 5, "other_atoms_that_moved_over_1_Å": ["Ru 1.0"], "band": [[0.0, 0.0], [0.0, 0.01], [0.3, 0.04], [0.9, 0.18], [1.3, 0.22], [1.8, 0.09], [2.2, -0.11], [2.5, -0.28], [2.5, -0.35]], "moved_with_spin": false, "rise_in_the_cell's_pressure_from_start_to_top_GPa": 0.2, "estimated_change_at_a_relaxed_volume_eV": {"barrier": 0.0}}}, {"hop": 4, "cell": 3, "between_sites_of": "Ru", "no_barrier": "From both sites the guest relaxed to within 1 Å of one place, so it makes no hop between them.", "substitution_energy_eV": {"r²SCAN": 0.71, "PBEsol": 0.54, "RPBE": 0.8}, "binding_to_the_vacancy_eV": {"r²SCAN": -0.4, "PBEsol": -0.32, "RPBE": -0.3}, "barrier_of_the_host's_own_atom_eV": {"r²SCAN": 2.09, "PBEsol": 2.05, "RPBE": 1.98}, "vacancy's_formation_energy_with_no_guest_eV": {"r²SCAN": 0.49, "PBEsol": 0.74, "RPBE": 0.46}, "in_r²SCAN": {"with_no_vacancy": {"distance_from_the_site_Å": 0.2, "neighbours": {"Ru": {"count": 5, "shortest_Å": 2.76, "mean_Å": 2.95}, "Ta": {"count": 7, "shortest_Å": 2.85, "mean_Å": 3.03}}, "charge_e": 0.14, "volume_Å³": 17.4, "moment_μB": 0.0}, "at_the_start": {"neighbours": {"N": {"count": 1, "shortest_Å": 2.54, "mean_Å": 2.54}, "Ru": {"count": 4, "shortest_Å": 2.76, "mean_Å": 2.95}, "Ta": {"count": 7, "shortest_Å": 2.83, "mean_Å": 3.06}}, "charge_e": 0.11, "volume_Å³": 18.9, "moment_μB": 0.0, "atoms_near": "N 0.37 -2.40 -0.73; Ru -1.06 -1.50 -2.05; Ta -2.06 0.18 1.93; N 0.86 1.44 -2.30; Ta 1.10 2.60 -0.45; Ru -1.35 2.45 0.69; Ta 0.58 -0.98 2.65; Ta -1.28 1.65 -2.05; Ru 0.46 1.62 2.52; Ru -3.05 0.41 -0.58; Ta -1.50 -2.77 0.27; Ta 1.75 -1.86 -2.08; N 2.49 -1.43 1.73; N -0.32 -2.80 2.03; Ta 1.42 -3.05 0.92"}}}], "run_times": ["r²SCAN relaxations and elastic bands in our DFT code, for a hop into a vacancy, 4 runs (107 atoms): 36 to 71 s each on one H200.", "searches for lower electronic states, and single points in r²SCAN, PBEsol and RPBE, in our DFT code, 6 runs (107 to 108 atoms): 45 to 153 s each on one H200.", "a search for paths on the learned potential PET-MAD-S 1.6, 4 runs (107 atoms): 69 to 952 s each on 4 vCPUs (AMD EPYC).", "r²SCAN relaxations and elastic bands in our DFT code, for a hop into a vacancy, 4 runs (107 atoms): 21 to 159 s each on one H100.", "searches for lower electronic states, and single points in r²SCAN, PBEsol and RPBE, in our DFT code, 9 runs (107 to 108 atoms): 48 to 147 s each on one H100.", "r²SCAN relaxations in our DFT code, of a guest on the host's site, 4 runs (108 atoms): 223 to 478 s each on 8 vCPUs (AMD EPYC, Intel Xeon).", "r²SCAN relaxation of an element's crystal in our DFT code, 3 runs (1 to 2 atoms): 11 to 19 s each on 8 vCPUs (AMD EPYC).", "PBEsol relaxation of an element's crystal in our DFT code, 3 runs (1 to 2 atoms): 8 to 16 s each on 8 vCPUs (AMD EPYC).", "RPBE relaxation of an element's crystal in our DFT code, 3 runs (1 to 2 atoms): 8 to 20 s each on 8 vCPUs (AMD EPYC)."]}